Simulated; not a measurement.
{"series": "A free film of monoclinic (P2₁/c) Hf0.5Zr0.5O2 with (-111) faces, 6 layers of cations thick, at its crystal's own lattice, with both faces ended alike, doped with 1 × (2 La for Hf and 1 O vacancy) in the cell", "what_changes": "the ending", "about": "These values are gathered from the members' own records, and the series may have further members that aren't given here. A pair of members is compared in the methods that have both. The methods disagree on it if two put it in opposite orders, each by more than any stated margin, and it's otherwise too close to tell if one is within that margin. Signs are counted likewise. A percentage is null where the mean size is within the margin. Agreement between methods doesn't show that they're right.", "quantities": [{"quantity": "the segregation energy from the middle to the top layer, in eV for each atom of the first-named dopant", "methods_and_checks": ["Single points, in VASP unless another code is named, on r²SCAN+rVV10 structures that the learned potential PET-MAD searched, at 0 K with static nuclei. One-shot HSE06 is HSE06's energy and levels on r²SCAN+rVV10's orbitals, without self-consistency. Each member is in the lowest form that was found to keep its phase and its dopants' depth, and their sites in those needn't be alike. r²SCAN+rVV10's segregation energies, against 4 estimated from annealed surfaces (Y in ZrO2 and Al2O3, Ca in MgO and Mg in Al2O3): 143% off on average (our mark is 50%), and 3 are too large in size; 4 of 4 have the right sign. This missed our marks. Their trends across dopants, and the solution energies, are unchecked. A search with twice the effort, from another seed, found a lower form, by over 0.05 eV a cell, in 3 of 35 of the dopants' depths that keep their phase. The largest gain was 1.05 eV a cell, or 70% of their mean solution energy."], "members": [{"member": "bare", "note": "Its record lists doubts. With the dopants in the second layer, the O vacancy has ended at or partly at the top face, so the values there include its own segregation.", "r²SCAN+rVV10": -1.502, "r²SCAN": -1.504, "PBEsol": -1.427, "LDA": -1.463, "one-shot HSE06": -1.537}, {"member": "2 × (H2O taken up) on each face", "note": "Its record lists doubts.", "r²SCAN+rVV10": -1.135, "r²SCAN": -1.154, "PBEsol": -1.07, "LDA": -1.047, "one-shot HSE06": -1.186}], "agreement": {"margin": 0.03, "all methods": {"on_each_member's_sign": {"agree": 2, "disagree": 0}, "on_each_pair's_order": {"agree": 1, "disagree": 0}}, "r²SCAN against r²SCAN+rVV10": {"on_each_member's_sign": {"agree": 2, "disagree": 0}, "on_each_pair's_order": {"agree": 1, "disagree": 0}, "mean_difference": -0.0105, "mean_absolute_difference_as_percent_of_the_mean_size": 0.8, "mean_absolute_difference_in_changes_between_members_as_percent_of_their_mean_size": 4.6}, "PBEsol against r²SCAN+rVV10": {"on_each_member's_sign": {"agree": 2, "disagree": 0}, "on_each_pair's_order": {"agree": 1, "disagree": 0}, "mean_difference": 0.07, "mean_absolute_difference_as_percent_of_the_mean_size": 5.3, "mean_absolute_difference_in_changes_between_members_as_percent_of_their_mean_size": 2.7}, "LDA against r²SCAN+rVV10": {"on_each_member's_sign": {"agree": 2, "disagree": 0}, "on_each_pair's_order": {"agree": 1, "disagree": 0}, "mean_difference": 0.0635, "mean_absolute_difference_as_percent_of_the_mean_size": 4.8, "mean_absolute_difference_in_changes_between_members_as_percent_of_their_mean_size": 13.4}, "one-shot HSE06 against r²SCAN+rVV10": {"on_each_member's_sign": {"agree": 2, "disagree": 0}, "on_each_pair's_order": {"agree": 1, "disagree": 0}, "mean_difference": -0.043, "mean_absolute_difference_as_percent_of_the_mean_size": 3.3, "mean_absolute_difference_in_changes_between_members_as_percent_of_their_mean_size": 4.4}}}, {"quantity": "the segregation energy from the middle to the second layer, in eV for each atom of the first-named dopant", "methods_and_checks": ["Single points, in VASP unless another code is named, on r²SCAN+rVV10 structures that the learned potential PET-MAD searched, at 0 K with static nuclei. One-shot HSE06 is HSE06's energy and levels on r²SCAN+rVV10's orbitals, without self-consistency. Each member is in the lowest form that was found to keep its phase and its dopants' depth, and their sites in those needn't be alike. r²SCAN+rVV10's segregation energies, against 4 estimated from annealed surfaces (Y in ZrO2 and Al2O3, Ca in MgO and Mg in Al2O3): 143% off on average (our mark is 50%), and 3 are too large in size; 4 of 4 have the right sign. This missed our marks. Their trends across dopants, and the solution energies, are unchecked. A search with twice the effort, from another seed, found a lower form, by over 0.05 eV a cell, in 3 of 35 of the dopants' depths that keep their phase. The largest gain was 1.05 eV a cell, or 70% of their mean solution energy."], "members": [{"member": "bare", "note": "Its record lists doubts. With the dopants in the second layer, the O vacancy has ended at or partly at the top face, so the values there include its own segregation.", "r²SCAN+rVV10": -0.357, "r²SCAN": -0.322, "PBEsol": -0.365, "LDA": -0.465, "one-shot HSE06": -0.365}, {"member": "2 × (H2O taken up) on each face", "note": "Its record lists doubts.", "r²SCAN+rVV10": -0.146, "r²SCAN": -0.167, "PBEsol": -0.193, "LDA": -0.211, "one-shot HSE06": -0.226}], "agreement": {"margin": 0.03, "all methods": {"on_each_member's_sign": {"agree": 2, "disagree": 0}, "on_each_pair's_order": {"agree": 1, "disagree": 0}}, "r²SCAN against r²SCAN+rVV10": {"on_each_member's_sign": {"agree": 2, "disagree": 0}, "on_each_pair's_order": {"agree": 1, "disagree": 0}, "mean_difference": 0.007, "mean_absolute_difference_as_percent_of_the_mean_size": 11.1, "mean_absolute_difference_in_changes_between_members_as_percent_of_their_mean_size": 26.5}, "PBEsol against r²SCAN+rVV10": {"on_each_member's_sign": {"agree": 2, "disagree": 0}, "on_each_pair's_order": {"agree": 1, "disagree": 0}, "mean_difference": -0.0275, "mean_absolute_difference_as_percent_of_the_mean_size": 10.9, "mean_absolute_difference_in_changes_between_members_as_percent_of_their_mean_size": 18.5}, "LDA against r²SCAN+rVV10": {"on_each_member's_sign": {"agree": 2, "disagree": 0}, "on_each_pair's_order": {"agree": 1, "disagree": 0}, "mean_difference": -0.0865, "mean_absolute_difference_as_percent_of_the_mean_size": 34.4, "mean_absolute_difference_in_changes_between_members_as_percent_of_their_mean_size": 20.4}, "one-shot HSE06 against r²SCAN+rVV10": {"on_each_member's_sign": {"agree": 2, "disagree": 0}, "on_each_pair's_order": {"agree": 1, "disagree": 0}, "mean_difference": -0.044, "mean_absolute_difference_as_percent_of_the_mean_size": 17.5, "mean_absolute_difference_in_changes_between_members_as_percent_of_their_mean_size": 34.1}}}, {"quantity": "the segregation energy from the second to the top layer, in eV for each atom of the first-named dopant", "methods_and_checks": ["Single points, in VASP unless another code is named, on r²SCAN+rVV10 structures that the learned potential PET-MAD searched, at 0 K with static nuclei. One-shot HSE06 is HSE06's energy and levels on r²SCAN+rVV10's orbitals, without self-consistency. Each member is in the lowest form that was found to keep its phase and its dopants' depth, and their sites in those needn't be alike. r²SCAN+rVV10's segregation energies, against 4 estimated from annealed surfaces (Y in ZrO2 and Al2O3, Ca in MgO and Mg in Al2O3): 143% off on average (our mark is 50%), and 3 are too large in size; 4 of 4 have the right sign. This missed our marks. Their trends across dopants, and the solution energies, are unchecked. A search with twice the effort, from another seed, found a lower form, by over 0.05 eV a cell, in 3 of 35 of the dopants' depths that keep their phase. The largest gain was 1.05 eV a cell, or 70% of their mean solution energy."], "members": [{"member": "bare", "note": "Its record lists doubts. With the dopants in the second layer, the O vacancy has ended at or partly at the top face, so the values there include its own segregation.", "r²SCAN+rVV10": -1.145, "r²SCAN": -1.182, "PBEsol": -1.062, "LDA": -0.997, "one-shot HSE06": -1.173}, {"member": "2 × (H2O taken up) on each face", "note": "Its record lists doubts.", "r²SCAN+rVV10": -0.989, "r²SCAN": -0.987, "PBEsol": -0.877, "LDA": -0.837, "one-shot HSE06": -0.959}], "agreement": {"margin": 0.03, "all methods": {"on_each_member's_sign": {"agree": 2, "disagree": 0}, "on_each_pair's_order": {"agree": 1, "disagree": 0}}, "r²SCAN against r²SCAN+rVV10": {"on_each_member's_sign": {"agree": 2, "disagree": 0}, "on_each_pair's_order": {"agree": 1, "disagree": 0}, "mean_difference": -0.0175, "mean_absolute_difference_as_percent_of_the_mean_size": 1.8, "mean_absolute_difference_in_changes_between_members_as_percent_of_their_mean_size": 25.0}, "PBEsol against r²SCAN+rVV10": {"on_each_member's_sign": {"agree": 2, "disagree": 0}, "on_each_pair's_order": {"agree": 1, "disagree": 0}, "mean_difference": 0.0975, "mean_absolute_difference_as_percent_of_the_mean_size": 9.1, "mean_absolute_difference_in_changes_between_members_as_percent_of_their_mean_size": 18.6}, "LDA against r²SCAN+rVV10": {"on_each_member's_sign": {"agree": 2, "disagree": 0}, "on_each_pair's_order": {"agree": 1, "disagree": 0}, "mean_difference": 0.15, "mean_absolute_difference_as_percent_of_the_mean_size": 14.1, "mean_absolute_difference_in_changes_between_members_as_percent_of_their_mean_size": 2.6}, "one-shot HSE06 against r²SCAN+rVV10": {"on_each_member's_sign": {"agree": 2, "disagree": 0}, "on_each_pair's_order": {"agree": 1, "disagree": 0}, "mean_difference": 0.001, "mean_absolute_difference_as_percent_of_the_mean_size": 2.7, "mean_absolute_difference_in_changes_between_members_as_percent_of_their_mean_size": 37.2}}}, {"quantity": "the solution energy in the middle, against the dopants' and the host's own compounds, in eV for each atom of the first-named dopant", "methods_and_checks": ["Single points, in VASP unless another code is named, on r²SCAN+rVV10 structures that the learned potential PET-MAD searched, at 0 K with static nuclei. One-shot HSE06 is HSE06's energy and levels on r²SCAN+rVV10's orbitals, without self-consistency. Each member is in the lowest form that was found to keep its phase and its dopants' depth, and their sites in those needn't be alike. r²SCAN+rVV10's segregation energies, against 4 estimated from annealed surfaces (Y in ZrO2 and Al2O3, Ca in MgO and Mg in Al2O3): 143% off on average (our mark is 50%), and 3 are too large in size; 4 of 4 have the right sign. This missed our marks. Their trends across dopants, and the solution energies, are unchecked. A search with twice the effort, from another seed, found a lower form, by over 0.05 eV a cell, in 3 of 35 of the dopants' depths that keep their phase. The largest gain was 1.05 eV a cell, or 70% of their mean solution energy."], "members": [{"member": "bare", "note": "Its record lists doubts. With the dopants in the second layer, the O vacancy has ended at or partly at the top face, so the values there include its own segregation.", "r²SCAN+rVV10": 0.991, "r²SCAN": 1.017, "PBEsol": 0.893, "LDA": 0.825, "one-shot HSE06": 0.987}, {"member": "2 × (H2O taken up) on each face", "note": "Its record lists doubts.", "r²SCAN+rVV10": 0.961, "r²SCAN": 0.994, "PBEsol": 0.859, "LDA": 0.775, "one-shot HSE06": 0.97}], "agreement": {"margin": 0.03, "all methods": {"on_each_member's_sign": {"agree": 2, "disagree": 0}, "on_each_pair's_order": {"agree": 0, "disagree": 0, "too_close_to_tell": 1}}, "r²SCAN against r²SCAN+rVV10": {"on_each_member's_sign": {"agree": 2, "disagree": 0}, "on_each_pair's_order": {"agree": 0, "disagree": 0, "too_close_to_tell": 1}, "mean_difference": 0.0295, "mean_absolute_difference_as_percent_of_the_mean_size": 3.0, "mean_absolute_difference_in_changes_between_members_as_percent_of_their_mean_size": 23.3}, "PBEsol against r²SCAN+rVV10": {"on_each_member's_sign": {"agree": 2, "disagree": 0}, "on_each_pair's_order": {"agree": 0, "disagree": 0, "too_close_to_tell": 1}, "mean_difference": -0.1, "mean_absolute_difference_as_percent_of_the_mean_size": 10.2, "mean_absolute_difference_in_changes_between_members_as_percent_of_their_mean_size": 13.3}, "LDA against r²SCAN+rVV10": {"on_each_member's_sign": {"agree": 2, "disagree": 0}, "on_each_pair's_order": {"agree": 0, "disagree": 0, "too_close_to_tell": 1}, "mean_difference": -0.176, "mean_absolute_difference_as_percent_of_the_mean_size": 18.0, "mean_absolute_difference_in_changes_between_members_as_percent_of_their_mean_size": 66.7}, "one-shot HSE06 against r²SCAN+rVV10": {"on_each_member's_sign": {"agree": 2, "disagree": 0}, "on_each_pair's_order": {"agree": 0, "disagree": 0, "too_close_to_tell": 1}, "mean_difference": 0.0025, "mean_absolute_difference_as_percent_of_the_mean_size": 0.7, "mean_absolute_difference_in_changes_between_members_as_percent_of_their_mean_size": 43.3}}}, {"quantity": "the solution energy in the top layer, against the dopants' and the host's own compounds, in eV for each atom of the first-named dopant", "methods_and_checks": ["Single points, in VASP unless another code is named, on r²SCAN+rVV10 structures that the learned potential PET-MAD searched, at 0 K with static nuclei. One-shot HSE06 is HSE06's energy and levels on r²SCAN+rVV10's orbitals, without self-consistency. Each member is in the lowest form that was found to keep its phase and its dopants' depth, and their sites in those needn't be alike. r²SCAN+rVV10's segregation energies, against 4 estimated from annealed surfaces (Y in ZrO2 and Al2O3, Ca in MgO and Mg in Al2O3): 143% off on average (our mark is 50%), and 3 are too large in size; 4 of 4 have the right sign. This missed our marks. Their trends across dopants, and the solution energies, are unchecked. A search with twice the effort, from another seed, found a lower form, by over 0.05 eV a cell, in 3 of 35 of the dopants' depths that keep their phase. The largest gain was 1.05 eV a cell, or 70% of their mean solution energy."], "members": [{"member": "bare", "note": "Its record lists doubts. With the dopants in the second layer, the O vacancy has ended at or partly at the top face, so the values there include its own segregation.", "r²SCAN+rVV10": -0.511, "r²SCAN": -0.487, "PBEsol": -0.534, "LDA": -0.637, "one-shot HSE06": -0.55}, {"member": "2 × (H2O taken up) on each face", "note": "Its record lists doubts.", "r²SCAN+rVV10": -0.174, "r²SCAN": -0.16, "PBEsol": -0.211, "LDA": -0.273, "one-shot HSE06": -0.215}], "agreement": {"margin": 0.03, "all methods": {"on_each_member's_sign": {"agree": 2, "disagree": 0}, "on_each_pair's_order": {"agree": 1, "disagree": 0}}, "r²SCAN against r²SCAN+rVV10": {"on_each_member's_sign": {"agree": 2, "disagree": 0}, "on_each_pair's_order": {"agree": 1, "disagree": 0}, "mean_difference": 0.019, "mean_absolute_difference_as_percent_of_the_mean_size": 5.5, "mean_absolute_difference_in_changes_between_members_as_percent_of_their_mean_size": 3.0}, "PBEsol against r²SCAN+rVV10": {"on_each_member's_sign": {"agree": 2, "disagree": 0}, "on_each_pair's_order": {"agree": 1, "disagree": 0}, "mean_difference": -0.03, "mean_absolute_difference_as_percent_of_the_mean_size": 8.8, "mean_absolute_difference_in_changes_between_members_as_percent_of_their_mean_size": 4.2}, "LDA against r²SCAN+rVV10": {"on_each_member's_sign": {"agree": 2, "disagree": 0}, "on_each_pair's_order": {"agree": 1, "disagree": 0}, "mean_difference": -0.113, "mean_absolute_difference_as_percent_of_the_mean_size": 32.8, "mean_absolute_difference_in_changes_between_members_as_percent_of_their_mean_size": 8.0}, "one-shot HSE06 against r²SCAN+rVV10": {"on_each_member's_sign": {"agree": 2, "disagree": 0}, "on_each_pair's_order": {"agree": 1, "disagree": 0}, "mean_difference": -0.04, "mean_absolute_difference_as_percent_of_the_mean_size": 11.7, "mean_absolute_difference_in_changes_between_members_as_percent_of_their_mean_size": 0.6}}}, {"quantity": "the change in the top's vacuum level over the bottom's, with the dopants in the top layer, in eV", "methods_and_checks": [{"for": ["bare"], "about": "Single points, in VASP unless another code is named, on r²SCAN+rVV10 structures that the learned potential PET-MAD searched, at 0 K with static nuclei. One-shot HSE06 is HSE06's energy and levels on r²SCAN+rVV10's orbitals, without self-consistency. Each member is in the lowest form that was found to keep its phase and its dopants' depth, and their sites in those needn't be alike. It hasn't been checked against measurements. A search with twice the effort, from another seed, found a lower form, by over 0.05 eV a cell, in 3 of 35 of the dopants' depths that keep their phase. The largest gain was 1.05 eV a cell, or 70% of their mean solution energy. A doped film often has several nearly tied forms, and which is lowest can change the vacuum's step by 1 eV, or as much as its whole size."}, {"for": ["2 × (H2O taken up) on each face"], "about": "Single points, in VASP unless another code is named, on r²SCAN+rVV10 structures that the learned potential PET-MAD searched, at 0 K with static nuclei. One-shot HSE06 is HSE06's energy and levels on r²SCAN+rVV10's orbitals, without self-consistency. Each member is in the lowest form that was found to keep its phase and its dopants' depth, and their sites in those needn't be alike. It hasn't been checked against measurements. A search with twice the effort, from another seed, found a lower form, by over 0.05 eV a cell, in 3 of 35 of the dopants' depths that keep their phase. The largest gain was 1.05 eV a cell, or 70% of their mean solution energy. With hydrogen on the faces, the levels depend on which of several nearly tied arrangements is lowest. In 33 of our first 94 watered films with several forms, those within 0.1 eV of each other differed by over 0.5 eV in the vacuum's step, and by up to 1.9 eV, or 30% of an ionisation energy. A doped film often has several nearly tied forms, and which is lowest can change the vacuum's step by 1 eV, or as much as its whole size."}], "members": [{"member": "bare", "note": "Its record lists doubts. With the dopants in the second layer, the O vacancy has ended at or partly at the top face, so the values there include its own segregation.", "r²SCAN+rVV10": -1.59, "r²SCAN": -1.59, "PBEsol": -1.53, "LDA": -1.54}, {"member": "2 × (H2O taken up) on each face", "note": "Its record lists doubts.", "r²SCAN+rVV10": -0.36, "r²SCAN": -0.37, "PBEsol": -0.34, "LDA": -0.3}], "agreement": {"margin": 0.05, "all methods": {"on_each_member's_sign": {"agree": 2, "disagree": 0}, "on_each_pair's_order": {"agree": 1, "disagree": 0}}, "r²SCAN against r²SCAN+rVV10": {"on_each_member's_sign": {"agree": 2, "disagree": 0}, "on_each_pair's_order": {"agree": 1, "disagree": 0}, "mean_difference": -0.005, "mean_absolute_difference_as_percent_of_the_mean_size": 0.5, "mean_absolute_difference_in_changes_between_members_as_percent_of_their_mean_size": 0.8}, "PBEsol against r²SCAN+rVV10": {"on_each_member's_sign": {"agree": 2, "disagree": 0}, "on_each_pair's_order": {"agree": 1, "disagree": 0}, "mean_difference": 0.04, "mean_absolute_difference_as_percent_of_the_mean_size": 4.1, "mean_absolute_difference_in_changes_between_members_as_percent_of_their_mean_size": 3.3}, "LDA against r²SCAN+rVV10": {"on_each_member's_sign": {"agree": 2, "disagree": 0}, "on_each_pair's_order": {"agree": 1, "disagree": 0}, "mean_difference": 0.055, "mean_absolute_difference_as_percent_of_the_mean_size": 5.6, "mean_absolute_difference_in_changes_between_members_as_percent_of_their_mean_size": 0.8}}}]}